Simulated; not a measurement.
{"material": "amorphous Zr₆₀B₄₀", "family": "amorphous metals", "design": {"base": "Zr", "second": "B", "second_percent": 40, "third": null, "third_percent": 0, "fourth": null, "fourth_percent": 0}, "nominal_atomic_percent": {"B": 40.0, "Zr": 60.0}, "method": "One cell of this glass, which learned potentials quenched from the melt and DFT then relaxed. One cell's values scatter about the glass's. So fast a quench leaves more disorder than a real glass has, and the composition may really crystallise or unmix. VASP then calculated the cells in r²SCAN at one k-point, without spin. A cell counts as relaxed if no force is over 0.15 eV/Å. A learned potential proposes how the ions follow a strain, and directions in which it slides are pinned. That can leave one cell's modulus a fifth too high. The moduli are Voigt's averages, an upper bound. Neighbours are counted within the mean of their solid-angle shells (but within 0.4 Å of the sum of their covalent radii for a pair of B or P with B, Si, P or Ge), and their means are over the atoms. The mean bond length averages each kind of bond's median. The formation energy is from the elements' crystals and molecules, whose runs had their own cutoff and k-meshes, with no correction.", "check_against_measurements": {"summary": "Against measurements on amorphous metals, this method's mean error, and its root-mean-square error in a change, were: density 3% high and 9% (31 cases); Young's modulus 9% low and 17% (58 cases, and 2 with no value). Over amorphous materials of all sorts, they were 1% high and 2% for 50 bond lengths, and 1% high and 13% for 53 coordination numbers. No formation energy or thermal conductivity was compared. Magnetisations were compared almost only for alloys rich in Fe, Co and Ni. The spins start parallel, so a dilute alloy can keep a moment here and really be no ferromagnet, as Co₄₅Y₅₅ did, with 0.12 T.", "properties": {"density": {"bar": "missed, with an error in a change of 9%, against a bar of 5.5% and 80% for predicting no change", "least_change_taken_as_resolved": "10%"}, "Young's modulus": {"bar": "missed, with an error in a change of 17% (20% among films), against a bar of 11% and 81% for predicting no change", "least_change_taken_as_resolved": "22%"}}}, "caution": "Some of these results are doubtful; see the notes after them.", "atoms_in_the_cell": {"B": 40, "Zr": 60}, "density_g_per_cm3": 5.988, "mean_coordination": 11.02, "mean_bond_length_angstrom": 2.82, "formation_energy_ev_per_atom": -0.332, "failures": ["It gave no elastic constants. The learned potential, which proposes the ions' moves, kept sliding into other minima."], "structure_from_the_learned_potential": {"cubic_cell_side_angstrom": 11.781, "positions_angstrom": {"B": [[5.96, 2.088, 3.46], [10.631, 9.536, 10.707], [1.062, 3.868, 6.097], [2.096, 11.595, 4.936], [10.183, 8.251, 11.763], [6.499, 8.256, 6.633], [5.576, 8.4, 0.667], [6.987, 4.643, 7.801], [8.491, 11.082, 4.281], [8.812, 10.425, 2.736], [7.286, 4.199, 0.758], [11.441, 1.351, 5.921], [3.032, 4.485, 10.262], [10.223, 7.489, 7.668], [11.475, 7.275, 0.714], [2.348, 0.182, 0.026], [2.471, 2.546, 2.993], [3.255, 11.322, 6.134], [3.491, 7.899, 4.543], [3.393, 6.292, 3.922], [6.603, 10.004, 6.841], [8.423, 4.137, 6.973], [3.443, 5.777, 7.268], [11.588, 2.846, 6.607], [9.954, 4.148, 4.176], [6.218, 10.07, 0.533], [8.604, 4.378, 5.232], [9.33, 0.66, 10.076], [0.175, 7.201, 7.399], [5.722, 9.408, 2.127], [6.9, 8.882, 8.144], [11.442, 4.203, 1.504], [7.294, 5.538, 1.857], [0.784, 0.607, 8.92], [6.692, 4.585, 9.507], [7.652, 4.006, 10.876], [10.28, 3.677, 2.514], [9.297, 9.442, 4.061], [9.721, 10.673, 9.728], [2.905, 3.988, 0.111]], "Zr": [[11.669, 0.007, 10.996], [2.447, 2.094, 10.118], [8.659, 8.296, 9.742], [7.429, 11.182, 8.849], [3.74, 10.005, 0.842], [8.01, 3.286, 2.927], [11.142, 2.688, 9.13], [1.776, 1.402, 6.929], [10.885, 7.999, 5.27], [3.613, 6.577, 11.662], [11.137, 11.153, 4.772], [0.345, 2.807, 4.134], [9.282, 2.11, 5.729], [9.775, 2.802, 0.054], [6.616, 11.607, 2.493], [8.356, 6.326, 3.831], [1.741, 6.397, 5.636], [4.745, 0.728, 7.814], [6.858, 9.144, 4.437], [9.472, 5.821, 0.621], [3.939, 1.579, 1.368], [2.473, 7.472, 8.758], [0.798, 5.082, 11.431], [7.662, 2.429, 8.816], [11.306, 5.98, 3.025], [7.865, 8.381, 1.564], [8.14, 6.613, 6.713], [5.326, 9.097, 10.174], [3.264, 4.026, 5.31], [4.405, 9.281, 6.973], [11.295, 6.95, 9.807], [6.685, 0.263, 5.593], [11.622, 9.506, 8.414], [9.87, 0.852, 2.497], [5.102, 6.414, 5.67], [1.678, 9.439, 5.812], [4.566, 3.87, 8.172], [1.479, 4.639, 8.274], [5.167, 7.177, 2.621], [3.917, 1.365, 4.461], [6.412, 3.436, 5.654], [5.117, 0.272, 10.815], [9.036, 5.16, 9.202], [5.161, 3.587, 11.052], [10.461, 0.322, 7.857], [7.201, 1.765, 0.344], [0.96, 2.279, 1.038], [8.911, 9.705, 6.612], [1.147, 8.882, 11.456], [8.728, 10.801, 0.13], [10.702, 5.094, 6.371], [10.84, 9.221, 2.112], [1.552, 11.512, 2.534], [4.04, 10.182, 3.924], [6.589, 6.27, 11.46], [2.575, 10.836, 9.229], [2.247, 4.831, 2.348], [5.213, 4.195, 2.424], [5.734, 6.689, 8.587], [1.872, 8.015, 2.717]]}}, "structure_relaxed_by_dft": {"cubic_cell_side_angstrom": 11.787, "positions_angstrom": {"B": [[6.714, 2.037, 3.805], [10.47, 9.576, 11.0], [1.063, 4.369, 5.712], [2.064, 11.782, 4.894], [10.326, 8.002, 11.643], [6.549, 8.243, 6.563], [5.383, 8.383, 0.637], [7.072, 4.531, 7.883], [8.586, 11.106, 4.216], [8.646, 10.415, 2.623], [7.207, 4.312, 0.787], [11.435, 1.666, 6.318], [2.868, 4.366, 10.268], [10.238, 7.539, 7.606], [11.49, 7.122, 0.806], [2.248, 0.136, 0.054], [3.076, 2.899, 3.221], [3.252, 11.378, 6.088], [3.461, 8.079, 4.534], [3.302, 6.517, 3.901], [6.699, 9.95, 6.784], [8.551, 4.049, 7.057], [3.559, 5.811, 7.24], [0.331, 3.168, 6.583], [10.088, 4.209, 4.342], [6.015, 10.065, 0.516], [8.766, 4.453, 5.344], [9.286, 0.568, 10.026], [0.191, 7.364, 7.291], [5.582, 9.37, 2.113], [6.924, 8.832, 8.109], [10.587, 3.733, 1.486], [7.334, 5.687, 1.811], [0.682, 0.49, 9.008], [6.652, 4.51, 9.538], [7.574, 3.988, 10.915], [10.745, 3.206, 3.125], [9.414, 9.588, 3.941], [9.645, 10.639, 9.908], [2.632, 3.794, 0.058]], "Zr": [[11.538, 11.754, 11.121], [2.179, 2.058, 10.187], [8.683, 8.255, 9.737], [7.385, 11.099, 8.803], [3.571, 9.996, 0.866], [8.427, 3.598, 2.746], [11.031, 2.669, 8.652], [1.819, 1.262, 7.09], [10.916, 7.995, 5.036], [3.394, 6.659, 11.417], [11.198, 11.35, 4.899], [0.901, 2.39, 4.347], [9.33, 2.098, 5.388], [9.649, 2.633, 11.419], [6.488, 11.608, 2.506], [8.427, 6.412, 3.834], [1.776, 6.597, 5.642], [4.768, 0.762, 7.79], [6.916, 9.136, 4.349], [9.384, 5.799, 0.472], [3.716, 1.604, 1.342], [2.5, 7.618, 8.623], [0.531, 4.871, 11.501], [7.585, 2.328, 8.854], [11.454, 5.581, 2.94], [7.729, 8.384, 1.395], [8.152, 6.53, 6.724], [5.273, 9.098, 10.154], [3.367, 4.127, 5.321], [4.456, 9.395, 6.898], [11.37, 6.751, 9.645], [6.855, 0.239, 5.688], [11.562, 9.507, 8.61], [9.881, 0.839, 2.396], [5.109, 6.568, 5.57], [1.604, 9.584, 5.953], [4.541, 3.873, 8.26], [1.549, 4.698, 8.199], [5.19, 7.083, 2.567], [4.223, 1.4, 4.615], [6.537, 3.551, 5.682], [5.053, 0.282, 10.842], [9.027, 5.091, 9.256], [5.03, 3.679, 11.212], [10.341, 0.181, 7.883], [7.017, 1.904, 0.55], [0.832, 2.493, 1.352], [8.987, 9.619, 6.506], [1.056, 8.806, 11.433], [8.443, 10.959, 0.136], [10.783, 5.229, 6.438], [10.738, 9.308, 1.893], [1.422, 11.381, 2.501], [4.003, 10.257, 3.948], [6.46, 6.276, 11.396], [2.546, 10.799, 9.404], [2.656, 4.93, 2.233], [5.43, 3.855, 2.694], [5.796, 6.664, 8.482], [1.76, 8.029, 2.706]]}}, "notes_on_the_results": {"known_limit": "This method's moduli of metallic glasses are probably too high for r²SCAN, because DFT's stresses are taken along the ions' moves that a learned potential proposes. "}, "run_times": ["melt and quench on the learned potential PET-MAD-S 1.6 (with VASP's single points, to correct its pressure), 6 runs (100 atoms): 5,492 to 6,122 s each on 4 vCPUs (AMD EPYC).", "r²SCAN relaxation in VASP, 6 runs (100 atoms): 1,348 to 6,437 s each on 16 vCPUs (AMD EPYC).", "r²SCAN elastic constants in VASP, 4 runs (100 atoms): 1,780 to 2,392 s each on 16 vCPUs (AMD EPYC).", "r²SCAN elastic constants in VASP, with no result, 2 runs: 465 to 504 s each on 16 vCPUs (AMD EPYC)."]}